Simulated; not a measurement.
{"formula": "Cu2ZnSiTe4", "space_group": "I-42m", "property": "surface energy and band edges", "of": {"face": "(1 1 0)", "termination": "half a plane of Cu2Te2, with ZnSiTe2 at 2.07 Å beneath it as cut"}, "method": {"name": "r²SCAN+rVV10 on a slab, with HSE06 for the band edges that are marked so", "program": "dft", "known_error": "In our tests on ten faces, ionisation energies were on average 0.4 eV off in HSE06 and 0.8 in r²SCAN, and up to 1.1 and 1.7 too low (MgO), and seven faces' affinities 0.3 and 0.4 eV off on average, and up to 0.9 and 1.2; the surface energy is untested."}, "notes": ["The cut leaves half of one plane on each side, and a face that ends in a whole plane can have very different values.", "The cut breaks 8.0 Cu–Te (2.54 Å) and 4.0 Zn–Te (2.66 Å) bonds per nm², for the two new faces together.", "The slab is bare and stoichiometric. A learned potential (PET-OMat) chose its cut and starting positions, from which r²SCAN+rVV10 relaxed it, with its middle held. A reconstruction may have been missed.", "The remaining notes are on the crystal's structure and ground state.", "r²SCAN+rVV10 puts Cu's and Ag's filled d levels too high, so such a compound's gap is typically 0.6 to 1.1 eV too narrow, and can close.", "With spin–orbit coupling a gap in r²SCAN+rVV10 is usually too narrow, so it needn't be nearer the real one than the gap without."], "structure": {"cell": {"a": 5.948, "c": 11.838}, "sites": [["Cu", "4d", 0, 0.5, 0.25], ["Zn", "2a", 0, 0, 0], ["Si", "2b", 0, 0, 0.5], ["Te", "8i", 0.2423, 0.2423, 0.3703]], "relaxed_in": "r²SCAN+rVV10", "starting_structure": "a calculated one from the Materials Project", "slab": {"atoms": 40, "thickness_A": 21.0, "surface_cell": {"a": 7.26, "b": 7.26, "gamma": 109.2}}}, "values": {"surface_energy_J_per_m2": 0.69, "ionisation_energy_eV": 4.91, "electron_affinity_eV": 4.42, "ionisation_energy_hse06_eV": 5.31, "electron_affinity_hse06_eV": 4.27, "gap_at_face_eV": 0.5, "tensile_surface_stress_averaged_over_directions_N_per_m": 0.3, "outer_atoms_move_out_from_slab_middle_A": {"Te": 0.21, "Cu": -0.62}}, "ground_state": {"method": "r²SCAN+rVV10", "program": "dft", "energy_above_hull_meV_per_atom": 9, "magnetic_order": "none"}, "notes_on_the_results": {"notes": ["The values leave out spin–orbit coupling, which takes the crystal's gap from 0.50 to 0.33 eV, and can move both band edges.", "Another cut of this face gives 0.61 J/m², as the mean of its two sides."]}, "run_times": {"this_property": ["The learned potential PET-OMat, first guess at the structure, which DFT may not use (8 atoms): 8 s on 4 vCPUs (Intel Xeon).", "The learned potential PET-OMat, screening and relaxations of candidate slabs, 3 runs (at most 128 atoms): from 32 s (1 face) to 3.7 min (13 faces) on 16 vCPUs, summing to 5.0 min.", "r²SCAN+rVV10 relaxation in a fixed cell, 11 runs (cell with vacuum): from 1.8 min (24 atoms, 16 k-points, 4 steps) to 20 min (64 atoms, 8 k-points, 5 steps) on 16 vCPUs, summing to 90 min.", "r²SCAN+rVV10 single point, 18 runs: from 38 s (24 atoms, 25 k-points, cell with vacuum) to 9.7 min (64 atoms, 12 k-points, cell with vacuum) on 16 vCPUs, summing to 62 min.", "r²SCAN+rVV10 single point, 6 runs: from 25 s (8 atoms, 150 k-points) to 3.4 min (24 atoms, 9 k-points, cell with vacuum) on 4 vCPUs, summing to 10 min.", "r²SCAN+rVV10 single point (64 atoms, 40 k-points, cell with vacuum): 5.9 min on 32 vCPUs (AMD EPYC).", "r²SCAN+rVV10 single point with band energies, 4 runs (cell with vacuum): from 1.8 min (32 atoms, 25 k-points, bands at 28 k-points) to 12 min (40 atoms, 16 k-points, bands at 20 k-points) on 16 vCPUs, summing to 33 min.", "r²SCAN+rVV10 single point with band energies, 2 runs (8 atoms, bands at 1 k-point): 29 s (75 k-points) and 33 s (5×5×5 k-mesh) on 4 vCPUs (Intel Xeon).", "HSE06 single point with band energies (8 atoms, 75 k-points, bands at 2 k-points): 70 s on 16 vCPUs (Intel Xeon).", "HSE06 single point, 3 runs (24 atoms, 9 k-points, cell with vacuum): 5.8 to 11 min each on 16 vCPUs (AMD EPYC), summing to 24 min.", "HSE06 single point, 2 runs (48 atoms, 6 k-points, cell with vacuum): 30 to 53 min each on 32 vCPUs.", "Together these used 106 vCPU-hours.", "These runs were for 5 cuts of its faces together."]}}